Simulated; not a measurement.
{"formula": "K2Li(NH2)3", "space_group": "P4_2/m", "property": "band gap under pressure", "method": {"name": "r²SCAN, from cells of slightly less and more volume with the shape and atoms relaxed, at 0 K", "program": "dft", "known_error": "In our tests of r²SCAN on nine mostly stiff crystals without moments, the gap's dE/d ln V was on average 1.0 eV from the measured one and its dE/dP 7 meV per GPa, though a soft crystal's error per GPa can be many times that."}, "notes": ["The remaining notes are on the crystal's structure and ground state.", "The gap in r²SCAN is typically 20 to 30% too narrow, by our tests."], "values": {"gap_slope_with_pressure_meV_per_GPa": 121, "gap_slope_with_log_volume_eV": -2.36, "least_direct_gap_slope_with_log_volume_eV": -2.63, "hydrostatic_bulk_modulus_GPa": 19.5}, "structure": {"cell": {"a": 6.843, "c": 11.667}, "sites": [["K", "2a", 0, 0, 0], ["K", "2f", 0.5, 0.5, 0.25], ["K", "4i", 0, 0.5, 0.1531], ["Li", "4j", 0.3613, 0.3503, 0], ["N", "4j", 0.2979, 0.6457, 0], ["N", "8k", 0.1968, 0.7157, 0.3511], ["H", "8k", 0.0648, 0.6563, 0.3731], ["H", "8k", 0.1585, 0.8181, 0.2913], ["H", "8k", 0.2635, 0.3231, 0.4319]], "relaxed_in": "r²SCAN", "starting_structure": "a measured one from the Crystallography Open Database"}, "ground_state": {"method": "r²SCAN", "program": "dft", "energy_above_hull_meV_per_atom": 2, "band_gap_eV": 2.7, "magnetic_order": "none"}, "notes_on_the_results": {"notes": ["With 2% less and more volume (steps of 0.02 in ln V), and the shape and atoms relaxed, the pressure changes by +0.42 and −0.36 GPa, which is a bulk modulus of 19.5 GPa. Each 1% of volume changes a by 0.32% and c by 0.37%.", "The r²SCAN gap changes by +47 meV when squeezed and by −47 meV when stretched, so dE/d ln V is −2.36 eV and dE/dP is 121.1 meV per GPa.", "The least direct gap changes by +54 meV when squeezed and by −52 meV when stretched, so its dE/d ln V is −2.63 eV and its dE/dP is 135.1 meV per GPa."]}, "run_times": {"this_property": ["r²SCAN relaxation in a fixed cell, 7 runs (48 atoms, 72 k-points): from 10 s (1 step) to 31 s (6 steps) on 16 vCPUs (AMD EPYC), summing to 2.2 min.", "r²SCAN single point with band energies, 3 runs (48 atoms, 16 k-points): from 9 s to 13 s (both of those: bands at 22 k-points) on 16 vCPUs (AMD EPYC), summing to 35 s.", "Together these used 45 vCPU-minutes."]}}